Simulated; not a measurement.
{"material": "amorphous Al₇₅Zr₂₅ oxide", "family": "silicate glasses and oxynitrides", "design": {"base": "Al", "second": "Zr", "second_percent": 25, "third": null, "third_percent": 0, "fourth": null, "fourth_percent": 0, "nitrogen": 0}, "nominal_atomic_percent": {"Al": 28.57, "O": 61.9, "Zr": 9.52}, "method": "One cell of this glass, which learned potentials quenched from the melt and DFT then relaxed. One cell's values scatter about the glass's. Springs kept the hot anions from pairing. So fast a quench leaves more disorder than a real glass has, and the composition may really crystallise or unmix. VASP then calculated the cells in r²SCAN+rVV10 at one k-point, without spin. A cell counts as relaxed if no force is over 0.15 eV/Å. A learned potential proposes how the ions follow a strain or a field, and directions in which it slides are pinned. That can leave one cell's modulus a fifth too high. The moduli are Voigt's averages, an upper bound. Neighbours are counted within 1.32 times the cation's usual distance to its three nearest anions, and their means are over the cations. The mean bond length averages each kind of bond's median. The formation energy is from the elements' crystals and molecules, whose runs had their own cutoff and k-meshes, with no correction. The electrons' responses are plain r²SCAN's. The spectrum is of independent electrons on a finer mesh, with the empty bands raised by HSE06's shift. Tauc's line is fitted where α is 30,000 to 200,000 per cm, and no gap is given where it ends well below the cells' lowest transitions. The index is at 633 nm, from ε∞ in a finite field, with that spectrum's dispersion.", "check_against_measurements": {"summary": "Against measurements on dense films and bulk glasses of oxides and oxynitrides, this method's mean error, and its root-mean-square error in a change, were: density 1% low and 5% (45 cases); Young's modulus 18% low and 21% (29 cases); index 1% high and 3% (34 cases); dielectric constant κ 3% low and 37% (76 cases); Tauc gap 13% low and 23% (31 cases, and 1 with no value). Over amorphous materials of all sorts, they were 1% high and 2% for 50 bond lengths, and 1% high and 13% for 53 coordination numbers. No formation energy or thermal conductivity was compared.", "properties": {"density": {"bar": "met", "least_change_taken_as_resolved": "12%"}, "Young's modulus": {"bar": "missed, with an error in a change of 21% (23% among films), against a bar of 11% and 64% for predicting no change", "least_change_taken_as_resolved": "26%"}, "refractive index": {"bar": "missed, with an error in a change of 4.1% among films, against a bar of 3.5% and 19% for predicting no change", "least_change_taken_as_resolved": "7%"}, "dielectric constant κ": {"bar": "missed, with an error in a change of 37% (45% among films), against a bar of 15% and 90% for predicting no change", "least_change_taken_as_resolved": "57%"}, "Tauc gap": {"bar": "missed, with an error in a change of 23%, against a bar of 9% and 39% for predicting no change", "least_change_taken_as_resolved": "26%"}, "mean bond length": {"bar": "missed, with an error in a change of 2.7% among films, against a bar of 2% and 22% for predicting no change", "least_change_taken_as_resolved": "4%"}, "mean coordination number": {"bar": "missed, with an error in a change of 13% (15% among films), against a bar of 10% and 69% for predicting no change", "least_change_taken_as_resolved": "17%"}}}, "atoms_in_the_cell": {"Al": 28, "O": 60, "Zr": 9}, "density_g_per_cm3": 3.769, "youngs_modulus_gpa": 146.192, "mean_coordination": 4.973, "mean_bond_length_angstrom": 1.904, "formation_energy_ev_per_atom": -3.329, "static_dielectric_constant": 12.391, "refractive_index": 1.809, "tauc_gap_ev": 5.696, "bulk_modulus_gpa": 124.513, "shear_modulus_gpa": 56.042, "electronic_dielectric_constant": 3.203, "hse06_gap_between_levels_at_gamma_ev": 5.421, "failures": [], "structure_from_the_learned_potential": {"cubic_cell_side_angstrom": 10.378, "positions_angstrom": {"Al": [[0.475, 8.874, 4.247], [4.207, 5.102, 4.783], [4.888, 8.193, 1.345], [0.595, 4.697, 7.522], [7.782, 4.066, 8.346], [8.036, 1.079, 1.133], [1.338, 7.437, 9.106], [9.05, 1.196, 4.202], [1.844, 8.435, 1.426], [10.324, 2.595, 0.532], [5.374, 5.073, 10.26], [8.443, 3.803, 2.806], [0.516, 0.25, 2.04], [9.532, 2.035, 7.853], [9.178, 7.052, 9.053], [8.926, 6.859, 4.051], [7.547, 6.999, 1.276], [4.252, 7.144, 8.871], [0.533, 2.933, 5.066], [3.444, 0.549, 0.97], [0.222, 10.357, 9.434], [5.562, 9.952, 6.499], [5.052, 3.99, 7.471], [6.255, 1.857, 8.948], [6.945, 4.908, 5.209], [6.029, 9.543, 9.668], [5.419, 4.779, 2.469], [1.387, 5.655, 4.487]], "O": [[3.028, 1.068, 6.441], [5.668, 8.09, 8.454], [6.725, 0.803, 0.015], [0.571, 4.238, 0.477], [1.822, 0.055, 8.487], [0.48, 9.012, 6.21], [4.839, 5.524, 8.387], [5.414, 0.588, 5.041], [0.675, 4.603, 5.702], [10.37, 1.861, 6.3], [4.351, 4.218, 1.095], [7.712, 7.561, 2.929], [4.275, 3.714, 3.527], [5.913, 0.182, 8.129], [2.893, 6.239, 5.111], [2.024, 3.827, 8.007], [9.362, 0.246, 8.171], [6.802, 8.742, 5.96], [6.371, 3.748, 9.487], [4.492, 9.667, 0.295], [3.664, 1.34, 2.565], [0.137, 0.341, 3.798], [2.771, 7.806, 8.227], [8.172, 6.105, 5.47], [8.336, 8.054, 7.857], [0.349, 6.977, 4.129], [9.517, 3.876, 7.957], [8.045, 0.514, 5.418], [9.375, 2.911, 4.031], [0.051, 8.562, 9.383], [4.222, 8.811, 6.163], [6.64, 8.376, 0.592], [6.863, 4.146, 3.595], [2.278, 9.057, 4.542], [6.756, 4.222, 6.835], [9.639, 0.424, 0.689], [4.539, 6.801, 0.177], [9.171, 5.386, 2.82], [1.856, 10.1, 0.856], [4.719, 6.146, 3.315], [5.563, 6.029, 5.615], [0.309, 6.251, 8.335], [0.972, 2.016, 1.83], [1.683, 4.945, 2.867], [0.361, 1.928, 9.32], [1.642, 7.015, 0.417], [7.887, 0.645, 2.847], [5.435, 8.83, 3.06], [4.659, 2.453, 8.247], [8.626, 2.806, 1.297], [9.013, 8.646, 4.591], [3.301, 8.125, 2.24], [6.567, 5.509, 1.234], [2.03, 2.625, 4.226], [4.234, 3.71, 5.934], [0.444, 8.767, 2.381], [9.085, 6.728, 0.441], [7.818, 5.858, 8.632], [3.087, 2.024, 0.081], [7.803, 2.246, 8.227]], "Zr": [[3.895, 1.927, 4.726], [0.332, 5.803, 1.502], [2.608, 2.037, 8.458], [2.731, 3.182, 2.066], [8.932, 9.493, 6.614], [7.133, 9.401, 3.943], [2.369, 9.523, 6.717], [6.751, 6.879, 7.189], [3.924, 7.928, 4.221]]}}, "structure_relaxed_by_dft": {"cubic_cell_side_angstrom": 10.377, "positions_angstrom": {"Al": [[0.47, 8.879, 4.259], [4.205, 5.099, 4.783], [4.886, 8.185, 1.339], [0.591, 4.7, 7.517], [7.783, 4.064, 8.351], [8.032, 1.075, 1.127], [1.332, 7.438, 9.096], [9.027, 1.189, 4.174], [1.837, 8.434, 1.422], [10.323, 2.6, 0.533], [5.375, 5.069, 10.256], [8.452, 3.803, 2.819], [0.512, 0.25, 2.042], [9.54, 2.037, 7.869], [9.171, 7.056, 9.047], [8.922, 6.865, 4.055], [7.547, 7.002, 1.273], [4.243, 7.134, 8.868], [0.548, 2.917, 5.074], [3.442, 0.552, 0.96], [0.227, 10.354, 9.433], [5.557, 9.959, 6.495], [5.041, 3.985, 7.467], [6.255, 1.862, 8.949], [6.946, 4.9, 5.217], [6.022, 9.541, 9.659], [5.419, 4.777, 2.464], [1.376, 5.658, 4.489]], "O": [[3.07, 1.056, 6.447], [5.647, 8.093, 8.444], [6.716, 0.802, 0.015], [0.581, 4.236, 0.467], [1.828, 0.053, 8.492], [0.479, 9.023, 6.214], [4.833, 5.513, 8.393], [5.428, 0.565, 5.01], [0.668, 4.6, 5.7], [0.078, 1.887, 6.364], [4.349, 4.218, 1.091], [7.715, 7.566, 2.926], [4.28, 3.714, 3.52], [5.91, 0.185, 8.126], [2.888, 6.237, 5.103], [2.034, 3.855, 8.013], [9.361, 0.247, 8.176], [6.803, 8.749, 5.962], [6.38, 3.746, 9.496], [4.486, 9.662, 0.291], [3.67, 1.337, 2.556], [0.127, 0.344, 3.801], [2.767, 7.806, 8.22], [8.164, 6.112, 5.472], [8.317, 8.065, 7.871], [0.34, 6.985, 4.15], [9.518, 3.88, 7.98], [8.058, 0.532, 5.43], [9.384, 2.901, 4.044], [0.047, 8.56, 9.382], [4.229, 8.811, 6.15], [6.639, 8.367, 0.572], [6.869, 4.148, 3.597], [2.275, 9.059, 4.546], [6.753, 4.214, 6.841], [9.634, 0.418, 0.689], [4.532, 6.795, 0.175], [9.178, 5.389, 2.826], [1.854, 10.1, 0.858], [4.727, 6.146, 3.316], [5.557, 6.014, 5.624], [0.3, 6.259, 8.319], [0.968, 2.011, 1.83], [1.676, 4.948, 2.87], [0.364, 1.924, 9.33], [1.637, 7.016, 0.409], [7.874, 0.637, 2.839], [5.434, 8.815, 3.044], [4.658, 2.455, 8.255], [8.632, 2.802, 1.31], [9.006, 8.655, 4.594], [3.295, 8.115, 2.233], [6.565, 5.514, 1.233], [2.039, 2.616, 4.221], [4.234, 3.702, 5.928], [0.445, 8.765, 2.389], [9.084, 6.724, 0.438], [7.815, 5.86, 8.624], [3.076, 2.025, 0.074], [7.806, 2.241, 8.226]], "Zr": [[3.905, 1.922, 4.715], [0.333, 5.801, 1.493], [2.592, 2.043, 8.445], [2.729, 3.185, 2.057], [8.929, 9.496, 6.618], [7.118, 9.402, 3.951], [2.377, 9.521, 6.711], [6.747, 6.886, 7.186], [3.921, 7.924, 4.206]]}}, "run_times": ["melt and quench on the learned potential PET-MAD-S 1.6 (with VASP's single points, to correct its pressure), 5 runs (97 to 100 atoms): 5,028 to 6,593 s each on 4 vCPUs (AMD EPYC, Intel Xeon).", "r²SCAN+rVV10 relaxation in VASP, 6 runs (97 to 100 atoms): 189 to 270 s each on 16 vCPUs (AMD EPYC, Intel Xeon).", "r²SCAN response to a field in VASP, 4 runs (97 to 100 atoms): 802 to 1,256 s each on 16 vCPUs (AMD EPYC, Intel Xeon).", "r²SCAN+rVV10 force constants in VASP, 4 runs (97 to 100 atoms): 506 to 640 s each on 16 vCPUs (AMD EPYC).", "r²SCAN+rVV10 elastic constants in VASP, 6 runs (97 to 100 atoms): 415 to 946 s each on 16 vCPUs (AMD EPYC).", "HSE06 levels in VASP, 4 runs (97 to 100 atoms): 109 to 171 s each on 16 vCPUs (AMD EPYC, Intel Xeon).", "r²SCAN optical spectrum in VASP, 4 runs (97 to 100 atoms): 413 to 629 s each on 16 vCPUs (AMD EPYC, Intel Xeon).", "melt and quench on the learned potential PET-MAD-S 1.6 (100 atoms): 10,205 s on 4 vCPUs (AMD EPYC)."]}